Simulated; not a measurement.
{"material": "amorphous BeSiO₃ on SiGe", "family": "amorphous insulators on silicon, germanium and other cubic channels", "design": {"channel": "SiGe", "host": "Be", "guest": "Si", "share": 0.5, "nitrogen": 0}, "what": "one cell of amorphous BeSiO₃", "formula": "Be26O78Si26", "method": "Quenched from the melt with the learned potential PET-MAD, which also gave the vibrations, and relaxed with its cell in r²SCAN (our DFT code). The gap with vibrations is from one snapshot, so its difference from the gap at rest is noisy. A gap is at Γ. It passes over one filled level for every 20 anions, and up to as many empty ones that are spread over fewer than ten atoms. The optical permittivity is from r²SCAN in VASP.", "check_against_measurements": {"summary": "This method failed its check, against internal photoemission from one group on 12 channels and photoemission from seven groups on silicon. Between channels, a change in the insulator's conduction edge over the channel's valence edge was 0.68 eV off (root mean square), where 0.5 was allowed and predicting no change gives 0.70. A change of insulator was 0.69 eV off for electrons, against 0.64, and 0.87 for holes, against 0.92. Without silica, both were about twice as far off as predicting no change. Against internal photoemission, the conduction edges of insulators other than silica lay 0.5 eV too low on silicon, on average, and 0.5 eV too high on germanium. Barriers for holes were 0.7 eV too high on average, and Al₂O₃'s and HfO₂'s on silicon 0.9 to 2.3 eV too high. Nine of the alloy channels weren't compared, SiGe among them. The channel's gap, which the barrier for electrons subtracts, is unchecked, as are the density, the permittivity and the bonds.", "properties": {}}, "caveats": ["By our own rule, a cell is partly crystallised if its cations' strongest Bragg peak is over half a perfect crystal's. Glassy ones have 0.15 to 0.4 of it, and some lie between.", "The hybrid's gaps of these glasses can miss those of real films by about 2 eV either way. Silica's is 9.9 eV against a measured 8.9 (Afanas'ev and Stesmans, 2000)."], "quench_ps": 14.1, "partly_crystallised": false, "density_g_cm3": 2.207, "optical_permittivity_zz": 2.25, "gap_ev": {"r2scan": 5.717, "hse06": 6.848, "dielectric_dependent_pbe0": 9.578, "dielectric_dependent_pbe0_with_vibrations": 9.202}, "cations": {"Be": {"anions_around": 3.346, "median_bond_angstrom": 1.585}, "Si": {"anions_around": 4.038, "median_bond_angstrom": 1.621}}, "largest_force_left_ev_angstrom": 0.06, "structure_from_learned_potential": {"lattice_angstrom": [[11.861, 0.0, 0.0], [0.0, 11.861, 0.0], [0.0, 0.0, 11.861]], "sites_fractional": [["Si", 0.5149, 0.7709, 0.2643], ["O", 0.6162, 0.5708, 0.0875], ["O", 0.8757, 0.2162, 0.6863], ["Be", 0.1232, 0.3393, 0.5998], ["Si", 0.7811, 0.056, 0.4199], ["Be", 0.8509, 0.6005, 0.2243], ["O", 0.0081, 0.3074, 0.5366], ["O", 0.9281, 0.088, 0.1951], ["Si", 0.8371, 0.4391, 0.9284], ["O", 0.7331, 0.5406, 0.4685], ["O", 0.8787, 0.1516, 0.4537], ["Be", 0.2836, 0.9375, 0.8063], ["O", 0.2326, 0.8221, 0.7421], ["O", 0.1357, 0.7716, 0.0888], ["Si", 0.7634, 0.9814, 0.9006], ["O", 0.4609, 0.0606, 0.2186], ["O", 0.4018, 0.8483, 0.2314], ["O", 0.0528, 0.9712, 0.0527], ["Be", 0.3896, 0.0684, 0.3302], ["O", 0.7638, 0.4161, 0.0395], ["O", 0.5664, 0.6986, 0.9149], ["O", 0.8386, 0.7046, 0.3264], ["Si", 0.5055, 0.9875, 0.9032], ["O", 0.8817, 0.6903, 0.7243], ["O", 0.6262, 0.3667, 0.1879], ["Si", 0.9306, 0.9807, 0.1121], ["O", 0.9218, 0.4676, 0.6766], ["Be", 0.2259, 0.7742, 0.865], ["O", 0.9681, 0.4242, 0.9643], ["O", 0.7633, 0.107, 0.8431], ["Be", 0.4171, 0.6783, 0.6297], ["O", 0.7794, 0.3423, 0.8452], ["Be", 0.3946, 0.9485, 0.142], ["Si", 0.5252, 0.4826, 0.6858], ["Si", 0.1801, 0.5753, 0.5718], ["Si", 0.8624, 0.6711, 0.9888], ["O", 0.8285, 0.2753, 0.2351], ["Si", 0.5024, 0.1894, 0.7502], ["Be", 0.4832, 0.8819, 0.6752], ["O", 0.4793, 0.1075, 0.4144], ["Si", 0.7986, 0.6582, 0.4636], ["Be", 0.1205, 0.8463, 0.6724], ["Be", 0.8012, 0.1971, 0.5761], ["O", 0.302, 0.6501, 0.1429], ["Si", 0.4201, 0.3578, 0.0213], ["O", 0.8382, 0.9331, 0.3985], ["O", 0.1716, 0.8295, 0.5466], ["O", 0.0223, 0.8154, 0.3799], ["Be", 0.3999, 0.5671, 0.1725], ["O", 0.8334, 0.9858, 0.0172], ["O", 0.6893, 0.0779, 0.3251], ["O", 0.6746, 0.3476, 0.3845], ["O", 0.578, 0.775, 0.142], ["Si", 0.1684, 0.8993, 0.0527], ["O", 0.0999, 0.1055, 0.4818], ["Be", 0.5733, 0.6232, 0.8134], ["Si", 0.2586, 0.159, 0.6858], ["Be", 0.9972, 0.2929, 0.9881], ["Si", 0.1969, 0.6516, 0.052], ["Be", 0.2795, 0.7811, 0.622], ["Be", 0.0083, 0.5113, 0.0597], ["Be", 0.265, 0.9138, 0.2798], ["O", 0.0204, 0.2756, 0.1093], ["O", 0.1475, 0.6318, 0.4483], ["O", 0.9477, 0.7531, 0.9219], ["Be", 0.5641, 0.0868, 0.3167], ["O", 0.3702, 0.2302, 0.7404], ["O", 0.7273, 0.7557, 0.5173], ["O", 0.4206, 0.2346, 0.0747], ["O", 0.4016, 0.4415, 0.7081], ["O", 0.5735, 0.8181, 0.374], ["Si", 0.6922, 0.4154, 0.5], ["O", 0.6332, 0.945, 0.9238], ["O", 0.2771, 0.0173, 0.3599], ["O", 0.5845, 0.2927, 0.7552], ["O", 0.7536, 0.7393, 0.0298], ["Be", 0.4484, 0.1181, 0.0982], ["Be", 0.3239, 0.726, 0.2493], ["Si", 0.14, 0.7656, 0.4268], ["O", 0.7802, 0.3333, 0.5635], ["O", 0.8013, 0.4928, 0.2604], ["O", 0.5207, 0.1155, 0.6347], ["O", 0.3411, 0.3711, 0.915], ["Si", 0.0112, 0.2002, 0.4501], ["O", 0.6116, 0.4951, 0.7968], ["O", 0.5769, 0.4336, 0.5701], ["Be", 0.6229, 0.8252, 0.4963], ["O", 0.1855, 0.4438, 0.5674], ["Si", 0.8473, 0.2133, 0.8185], ["O", 0.9512, 0.2137, 0.9012], ["O", 0.0843, 0.6223, 0.661], ["Si", 0.7394, 0.3724, 0.2666], ["O", 0.4421, 0.999, 0.0252], ["O", 0.2317, 0.7921, 0.3269], ["O", 0.2552, 0.9523, 0.1472], ["Si", 0.9529, 0.2231, 0.211], ["O", 0.5868, 0.9096, 0.5984], ["Si", 0.6229, 0.6987, 0.0374], ["O", 0.9137, 0.6069, 0.1019], ["O", 0.1651, 0.2526, 0.6837], ["Be", 0.9033, 0.3513, 0.6195], ["O", 0.8115, 0.8886, 0.8135], ["O", 0.9193, 0.6336, 0.5197], ["Be", 0.4357, 0.1211, 0.5319], ["O", 0.4456, 0.6506, 0.2765], ["O", 0.125, 0.5423, 0.0774], ["O", 0.4377, 0.9209, 0.8023], ["O", 0.2942, 0.642, 0.6092], ["O", 0.9066, 0.871, 0.1937], ["O", 0.2444, 0.047, 0.7554], ["O", 0.8215, 0.5713, 0.9015], ["O", 0.5607, 0.3763, 0.9728], ["O", 0.0296, 0.242, 0.3225], ["Be", 0.6308, 0.3714, 0.845], ["Be", 0.6179, 0.0313, 0.5961], ["O", 0.2356, 0.6651, 0.9233], ["Si", 0.6339, 0.4372, 0.0739], ["Be", 0.2203, 0.0747, 0.4627], ["O", 0.4067, 0.8045, 0.6111], ["Be", 0.3508, 0.3613, 0.7903], ["O", 0.5161, 0.117, 0.8626], ["O", 0.5183, 0.6251, 0.6869], ["O", 0.7246, 0.083, 0.5468], ["Si", 0.9165, 0.8029, 0.7936], ["O", 0.0153, 0.8684, 0.7333], ["O", 0.2315, 0.8932, 0.9304], ["Si", 0.9492, 0.5967, 0.6498], ["O", 0.4174, 0.4561, 0.1148], ["Si", 0.9009, 0.8361, 0.3244], ["O", 0.3073, 0.1242, 0.5562]]}, "structure_after_r2scan": {"lattice_angstrom": [[11.937, -0.012, 0.164], [-0.012, 11.85, -0.44], [0.164, -0.44, 11.786]], "sites_fractional": [["Si", 0.5112, 0.7906, 0.2581], ["O", 0.5702, 0.5883, 0.0948], ["O", 0.8484, 0.1798, 0.6992], ["Be", 0.1227, 0.3453, 0.6103], ["Si", 0.7766, 0.0552, 0.4173], ["Be", 0.8619, 0.5992, 0.2242], ["O", 0.0051, 0.3045, 0.5558], ["O", 0.9334, 0.0814, 0.2275], ["Si", 0.8346, 0.4435, 0.9478], ["O", 0.7619, 0.5244, 0.4785], ["O", 0.8769, 0.1473, 0.4576], ["Be", 0.1704, 0.9388, 0.7961], ["O", 0.2373, 0.8191, 0.7307], ["O", 0.1504, 0.7671, 0.0808], ["Si", 0.7666, 0.9977, 0.9307], ["O", 0.4605, 0.0645, 0.2136], ["O", 0.3948, 0.8536, 0.2196], ["O", 0.0454, 0.9633, 0.0647], ["Be", 0.3897, 0.0718, 0.3275], ["O", 0.7323, 0.4743, 0.0336], ["O", 0.5786, 0.6979, 0.9123], ["O", 0.84, 0.6998, 0.3285], ["Si", 0.5169, 0.9715, 0.9], ["O", 0.8861, 0.7176, 0.7405], ["O", 0.6339, 0.3805, 0.1894], ["Si", 0.9276, 0.9754, 0.1337], ["O", 0.924, 0.4988, 0.6573], ["Be", 0.2607, 0.7893, 0.8542], ["O", 0.9502, 0.4088, 0.0087], ["O", 0.759, 0.1262, 0.896], ["Be", 0.4159, 0.6681, 0.6232], ["O", 0.7824, 0.3435, 0.8593], ["Be", 0.3886, 0.9492, 0.1321], ["Si", 0.5194, 0.4674, 0.6828], ["Si", 0.1755, 0.5833, 0.5572], ["Si", 0.8778, 0.6723, 0.9978], ["O", 0.8311, 0.2719, 0.2017], ["Si", 0.4972, 0.1748, 0.7568], ["Be", 0.4992, 0.8668, 0.6716], ["O", 0.4774, 0.1078, 0.4147], ["Si", 0.7886, 0.6541, 0.4595], ["Be", 0.1205, 0.7961, 0.6695], ["Be", 0.7951, 0.1933, 0.5875], ["O", 0.3169, 0.6395, 0.1245], ["Si", 0.4244, 0.3462, 0.0158], ["O", 0.8289, 0.9264, 0.4086], ["O", 0.1772, 0.825, 0.5392], ["O", 0.0229, 0.8154, 0.3806], ["Be", 0.4324, 0.5778, 0.1533], ["O", 0.8262, 0.9912, 0.0508], ["O", 0.6916, 0.0723, 0.3183], ["O", 0.7011, 0.3376, 0.3783], ["O", 0.5825, 0.7963, 0.1388], ["Si", 0.1635, 0.898, 0.0516], ["O", 0.0994, 0.1152, 0.468], ["Be", 0.5668, 0.6159, 0.8114], ["Si", 0.2472, 0.1576, 0.6939], ["Be", 0.9951, 0.2801, 0.9989], ["Si", 0.2186, 0.6522, 0.0293], ["Be", 0.2912, 0.7893, 0.6079], ["Be", 0.0188, 0.5172, 0.0551], ["Be", 0.2678, 0.9111, 0.2723], ["O", 0.0342, 0.238, 0.1075], ["O", 0.1411, 0.6285, 0.4335], ["O", 0.9494, 0.7715, 0.9428], ["Be", 0.5656, 0.081, 0.3158], ["O", 0.3627, 0.2093, 0.7618], ["O", 0.6817, 0.7252, 0.4908], ["O", 0.4168, 0.2248, 0.062], ["O", 0.4, 0.4137, 0.6996], ["O", 0.5632, 0.853, 0.3666], ["Si", 0.7037, 0.4055, 0.5007], ["O", 0.6425, 0.9451, 0.9411], ["O", 0.2795, 0.0167, 0.3578], ["O", 0.5811, 0.2776, 0.7584], ["O", 0.7566, 0.7165, 0.0409], ["Be", 0.4482, 0.1121, 0.0925], ["Be", 0.3271, 0.7226, 0.2357], ["Si", 0.141, 0.7638, 0.4165], ["O", 0.7858, 0.3323, 0.5754], ["O", 0.8178, 0.49, 0.2571], ["O", 0.5078, 0.1036, 0.6333], ["O", 0.344, 0.3774, 0.9191], ["Si", 0.004, 0.2035, 0.452], ["O", 0.6041, 0.4859, 0.7938], ["O", 0.5829, 0.4243, 0.5639], ["Be", 0.6077, 0.8267, 0.4841], ["O", 0.1636, 0.4542, 0.5673], ["Si", 0.8442, 0.2099, 0.8309], ["O", 0.9609, 0.2173, 0.8909], ["O", 0.0813, 0.6592, 0.6471], ["Si", 0.7507, 0.3727, 0.2553], ["O", 0.4403, 0.9899, 0.0179], ["O", 0.23, 0.7878, 0.3139], ["O", 0.2517, 0.9551, 0.1426], ["Si", 0.9554, 0.2172, 0.2133], ["O", 0.5967, 0.9074, 0.5948], ["Si", 0.6223, 0.703, 0.0384], ["O", 0.9321, 0.6169, 0.1096], ["O", 0.1817, 0.2745, 0.6922], ["Be", 0.9052, 0.3822, 0.6024], ["O", 0.838, 0.922, 0.8344], ["O", 0.903, 0.6761, 0.5278], ["Be", 0.4277, 0.1137, 0.5334], ["O", 0.4484, 0.6676, 0.2706], ["O", 0.1355, 0.5464, 0.0294], ["O", 0.4733, 0.8876, 0.7996], ["O", 0.2938, 0.6393, 0.5912], ["O", 0.9057, 0.8622, 0.202], ["O", 0.1967, 0.0531, 0.7515], ["O", 0.8704, 0.5654, 0.9019], ["O", 0.5626, 0.3658, 0.9703], ["O", 0.0101, 0.2635, 0.333], ["Be", 0.6291, 0.3659, 0.8452], ["Be", 0.6121, 0.0308, 0.5914], ["O", 0.2743, 0.6809, 0.9093], ["Si", 0.6027, 0.4499, 0.0825], ["Be", 0.2178, 0.0755, 0.462], ["O", 0.4208, 0.7924, 0.5975], ["Be", 0.3435, 0.3493, 0.7913], ["O", 0.5222, 0.0985, 0.8581], ["O", 0.5036, 0.6094, 0.6906], ["O", 0.7106, 0.091, 0.5399], ["Si", 0.9312, 0.8247, 0.8192], ["O", 0.0441, 0.8711, 0.7594], ["O", 0.209, 0.9013, 0.9208], ["Si", 0.9432, 0.629, 0.6462], ["O", 0.4447, 0.4444, 0.1206], ["Si", 0.9001, 0.8311, 0.332], ["O", 0.2994, 0.1172, 0.5628]]}, "run_times": ["r²SCAN and HSE06 on the channel's crystal in our DFT code (8 atoms): 40 s on 16 vCPUs (AMD EPYC).", "melt, quench and vibrations of the glass with PET-MAD, 6 runs (130 atoms): 3,384 to 3,526 s each on 4 vCPUs (AMD EPYC).", "r²SCAN relaxation of the glass in our DFT code, 6 runs (130 atoms): 120 to 765 s each on 16 vCPUs (AMD EPYC, Intel Xeon).", "levels of the glass in our DFT code, once with HSE06 and twice with dielectric-dependent PBE0, 6 runs (130 atoms): 273 to 659 s each on 16 vCPUs (AMD EPYC, Intel Xeon).", "melt and quench of the insulator on the channel with PET-MAD, 10 runs (254 atoms): 1,217 to 1,879 s each on 16 vCPUs (AMD EPYC).", "r²SCAN relaxation of the stack in our DFT code, 10 runs (254 atoms): 165 to 442 s each on 16 vCPUs (AMD EPYC, Intel Xeon)."]}